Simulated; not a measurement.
{"formula": "Mg2Zn2In", "space_group": "P4/mbm", "property": "electric field gradients and quadrupole couplings", "method": {"name": "r²SCAN", "program": "dft", "known_error": "In our tests on 74 crystals, 83 quadrupole couplings of various elements lay typically 10% from the measured ones, and within 25% four times in five, though small ones can be far off."}, "notes": ["The gradients are for atoms at rest. Vzz is the tensor's principal value of largest size. A coupling is the size of eQVzz/h, for the isotope's tabulated quadrupole moment Q (Stone, IAEA, INDC(NDS)-0833, 2021).", "Spin–orbit coupling is left out, which can move the gradients at and beside In. In our tests it moved some heavy elements' by next to nothing, and Bi's in Bi₂Se₃ by over half."], "caution": "Some of these results are doubtful; see the notes after them.", "structure": {"cell": {"a": 6.875, "c": 4.127}, "sites": [["Mg", "4g", 0.1668, 0.6668, 0], ["Zn", "4h", 0.3734, 0.8734, 0.5], ["In", "2b", 0, 0, 0.5]], "relaxed_in": "r²SCAN", "starting_structure": "a calculated one from the Alexandria database"}, "values": {"sites": {"Mg": {"Vzz_1e21_V_per_m2": 0.66, "asymmetry": 0.5, "isotope": "25Mg", "quadrupole_coupling_size_MHz": 3.2, "highest_NQR_line_MHz": 0.919}, "Zn": {"Vzz_1e21_V_per_m2": -2.65, "asymmetry": 0.13, "isotope": "67Zn", "quadrupole_coupling_size_MHz": 7.82, "highest_NQR_line_MHz": 2.34}, "In": {"Vzz_1e21_V_per_m2": 14.0, "asymmetry": 0.0, "Vzz_axis": "along c", "isotope": "115In", "quadrupole_coupling_size_MHz": 261, "highest_NQR_line_MHz": 43.6}}}, "ground_state": {"method": "r²SCAN", "program": "dft", "energy_above_hull_meV_per_atom": 78, "magnetic_order": "none"}, "notes_on_the_results": {"notes": ["By Löwdin's projections, In's p orbital along the axis of Vzz holds 1.03 electrons, and the two across it 1.25 each on average. These counts move charge from anions to cations, so they compare only between sites with like neighbours, and to about 0.03 electron. In our tests such counts followed large changes of a gradient, but not always those of about 10%.", "At Mg and Zn, a coarser mesh of k-points may change the gradient by up to a quarter, or by 0.04 × 10²¹ V/m² where it is small."]}, "run_times": {"this_property": ["r²SCAN single point with electric field gradients, 2 runs (10 atoms): 13 s (980 k-points) and 27 s (2,000 k-points) on 16 vCPUs (Intel Xeon).", "r²SCAN single point (10 atoms, 432 k-points): 35 s on 4 vCPUs (Intel Xeon).", "Together these used 13 vCPU-minutes."]}}